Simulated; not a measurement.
{"formula": "BaEu(OH)2Cl2", "space_group": "P3m1", "property": "orbital make-up of the electronic states", "method": {"name": "r²SCAN, with Löwdin's projections of the states", "program": "our DFT code", "known_error": "In our tests on 61 crystals, our DFT code and VASP agreed within 0.05 eV on a centre and 1 point on a share nine times in ten, but another choice of orbitals often changes a share by 10 to 60% of itself, and typically moves a centre by 0.1 eV, or by 0.3 for an early metal's d and 0.7 for a metal's p."}, "notes": ["Our DFT code projects the states on free atoms' orbitals, made orthogonal by Löwdin's method, and our own script averages over energy, so counts and shares are approximate.", "A shell's centre is the mean energy of the middle 80% of its filled states, over all its element's atoms, and its marks are the means around their 10% and 90% points. Its count includes its share of the bonds, so a formally empty shell has one too.", "What a shell has below the lowest energy that is counted, as in the 2s bands of N, O and F, is left out, so its count can be short.", "Energies are from the valence-band top, and states are counted down to −12 eV, or −17 for Ba 5p. A shell may have gaps between its marks, so its centre is a mean and needn't be a level. Weight in a distant band can pull a mark far out, and the centre too.", "The shares of the highest filled and the lowest empty state are means over any states that are degenerate with them. Those within 0.3 eV can differ, since a flatter band nearby can outweigh that state.", "The empty d shell of Ba is projected on for the shares, and not for the counts.", "The d shells of Ba and Eu are wide enough to take in part of the neighbours' states, so their weight in the filled states can be too high.", "These states are calculated without spin–orbit coupling, which would split Ba 5p and Eu 4f.", "The remaining notes are on the crystal's structure and ground state.", "r²SCAN can make the volume of a compound of divalent Eu 5% too small.", "Going by its formulas, the lowest mixture of competing phases holds more trivalent Eu than the crystal does. r²SCAN binds that ion too weakly, and so puts the crystal too low against that mixture, by up to about 40 meV per atom.", "r²SCAN puts europium's filled 4f states too high, so the real gap may be much wider than r²SCAN's.", "r²SCAN can choose the wrong magnetic order, or give one to a crystal that really has none."], "caution": "Some of these results are doubtful; see the notes after them.", "structure": {"cell": {"a": 4.28, "c": 10.07}, "sites": [["Ba", "1a", 0, 0, 0], ["Eu", "1b", "1/3", "2/3", 0.4994], ["O", "1c", "2/3", "1/3", 0.0762], ["O", "1c", "2/3", "1/3", 0.5573], ["H", "1c", "2/3", "1/3", 0.1722], ["H", "1c", "2/3", "1/3", 0.6532], ["Cl", "1a", 0, 0, 0.3207], ["Cl", "1b", "1/3", "2/3", 0.798]], "relaxed_in": "r²SCAN", "starting_structure": "a calculated one from the Open Quantum Materials Database"}, "values": {"filled_shells": {"Ba 5p": {"electrons_per_atom": 5.9, "centre_eV": -14.61, "lower_mark_eV": -14.8, "upper_mark_eV": -13.7}, "Eu 5d": {"electrons_per_atom": 0.8, "centre_eV": -5.92, "lower_mark_eV": -8.2, "upper_mark_eV": -4.4}, "Eu 4f": {"electrons_per_atom": 7.0, "centre_eV": -0.15, "lower_mark_eV": -0.2, "upper_mark_eV": -0.1}, "O 2p": {"electrons_per_atom": 5.0, "centre_eV": -6.04, "lower_mark_eV": -8.8, "upper_mark_eV": -4.9}, "H 1s": {"electrons_per_atom": 0.3, "centre_eV": -8.77, "lower_mark_eV": -8.9, "upper_mark_eV": -8.6}, "Cl 3p": {"electrons_per_atom": 5.6, "centre_eV": -5.92, "lower_mark_eV": -6.4, "upper_mark_eV": -5.2}}, "shares_within_0.3_eV_of_the_valence_band_top_percent": {"Eu 4f": 99}, "shares_within_0.3_eV_of_the_conduction_band_bottom_percent": {"H 1s": 5, "Eu 5d": 3, "O 2p": 2, "Eu 4f": 1, "Cl 3p": 1, "the rest": 88}, "shares_of_the_highest_filled_state_percent": {"Eu 4f": 97, "O 2p": 1, "the rest": 1}, "shares_of_the_lowest_empty_state_percent": {"H 1s": 5, "Eu 4f": 3, "Eu 5d": 2, "O 2p": 1, "the rest": 89}, "other_spins_edge_below_the_valence_band_top_eV": 4.76, "other_spins_edge_above_the_conduction_band_bottom_eV": 0.16, "top_and_bottom_have_opposite_spins": false}, "ground_state": {"method": "r²SCAN", "program": "our DFT code", "energy_above_hull_meV_per_atom": 38, "magnetic_order": "ferromagnetic", "kind_of_order_is_decided_in_this_method": false}, "notes_on_the_results": {"notes": ["The highest energy at which Ba 5p holds most of the states is −14.43 eV, and the next band begins 5.30 eV above that.", "The rest of the states lies in shells that aren't named, such as most elements' outer s, or in no orbital, as between the atoms. At the conduction-band bottom it is so large that the named shells are a poor description. Most metals' empty p shells aren't projected on, so their neighbours' counts and shares take in part of that weight.", "The remaining notes are on the crystal's structure and ground state.", "The magnetic order is undecided, since the lowest states are too close to rank with confidence.", "The gap depends on the order: in r²SCAN and on the same k-points, another state, with opposed spins and no net moment, has a gap that is 0.07 eV wider."]}, "run_times": {"this_property": ["Our DFT code, r²SCAN single point with density of states, 2 runs (8 atoms, 192 k-points, 1,350-point k-mesh for the density of states, spin-polarised): 45 to 71 s each on 16 vCPUs (Intel Xeon).", "Of these, the runs added for the analysis of the shells (methods run: r²SCAN) used 12 vCPU-minutes.", "Of these, the runs added for the analysis of the band edges (methods run: r²SCAN) used 19 vCPU-minutes.", "A calculation may also rest on runs that weren't added for it."]}}